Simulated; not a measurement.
{"material": "amorphous Al₈₀Hf₂₀ oxynitride with 50% N", "nominal_atomic_percent": {"Al": 35.09, "Hf": 8.77, "N": 28.07, "O": 28.07}, "how_its_cells_were_made": "The learned potential PET-MAD-S 1.6 cooled 6 melts of about 99 atoms (starting temperature 4000 to 4400 K) at 88 to 280 K/ps, with its pressure corrected to DFT's, to 45% of their starting temperature, and then to 300 K in a few ps. VASP, in r²SCAN+rVV10 without spin, then relaxed each glass's atoms and volume at 0 K. Springs kept the hot anions from pairing. So fast a quench leaves more disorder than a real glass has, and the composition may really crystallise or unmix.", "cell": "Number 1 of 6. One cell's values scatter about the glass's.", "atoms_in_the_cell": {"Al": 34, "Hf": 9, "N": 28, "O": 27}, "structure": {"method": "A learned potential's quench, last relaxed in r²SCAN+rVV10 by our DFT code.", "cubic_cell_side_angstrom": 10.497, "positions_angstrom": {"Al": [[3.52, 6.54, 1.12], [8.9, 4.3, 2.9], [8.19, 1.29, 2.17], [0.26, 1.44, 6.73], [2.58, 6.42, 8.7], [4.4, 9.37, 2.07], [3.25, 4.14, 0.03], [0.48, 4.14, 8.82], [4.91, 1.59, 6.11], [5.39, 1.17, 3.2], [6.38, 10.01, 7.77], [8.5, 3.88, 10.31], [6.77, 6.28, 4.62], [0.42, 5.46, 0.91], [3.99, 9.01, 9.33], [9.55, 6.56, 3.78], [7.69, 5.38, 7.76], [0.58, 10.43, 1.55], [0.53, 2.37, 0.95], [2.83, 9.85, 6.35], [9.2, 0.59, 9.67], [5.96, 4.86, 9.71], [8.13, 8.14, 5.86], [3.6, 7.06, 4.18], [3.27, 0.97, 0.9], [7.77, 0.64, 5.19], [4.38, 4.13, 4.36], [9.73, 8.29, 0.8], [1.54, 8.7, 3.44], [7.79, 9.08, 3.03], [5.47, 9.27, 5.0], [1.2, 10.22, 9.2], [1.69, 4.58, 2.96], [10.23, 1.5, 3.64]], "Hf": [[5.24, 6.95, 7.03], [5.86, 3.86, 1.98], [2.42, 4.24, 6.65], [9.73, 4.06, 6.15], [1.13, 7.24, 6.08], [9.87, 7.29, 8.53], [5.85, 1.16, 10.23], [2.59, 1.47, 4.11], [7.45, 2.18, 7.89]], "N": [[5.21, 7.42, 4.99], [9.69, 5.33, 7.92], [7.05, 9.64, 6.02], [5.61, 1.29, 7.76], [5.23, 8.63, 8.07], [10.4, 3.9, 0.08], [10.37, 5.37, 2.64], [8.03, 7.57, 4.05], [3.66, 0.46, 2.66], [7.43, 0.24, 9.22], [9.64, 1.03, 1.04], [3.41, 7.85, 2.46], [8.62, 0.17, 3.62], [6.0, 4.84, 3.74], [1.34, 2.64, 2.69], [2.37, 4.61, 8.91], [4.83, 5.14, 0.62], [3.69, 2.94, 5.69], [1.6, 0.75, 0.25], [4.48, 10.09, 0.27], [2.49, 8.41, 5.14], [6.45, 1.65, 1.71], [2.96, 5.29, 4.19], [2.23, 5.2, 1.22], [7.27, 6.67, 6.56], [1.23, 7.48, 8.17], [0.76, 3.12, 7.34], [4.2, 0.08, 5.39]], "O": [[5.93, 9.62, 3.19], [0.08, 2.36, 5.11], [10.13, 9.29, 9.85], [6.5, 3.15, 9.8], [0.01, 0.6, 8.29], [8.74, 1.4, 6.49], [5.61, 5.24, 8.07], [0.32, 7.65, 4.19], [10.07, 6.75, 0.06], [7.74, 3.86, 6.86], [8.87, 2.44, 9.28], [4.41, 2.81, 3.13], [0.82, 5.27, 5.72], [1.02, 0.09, 3.35], [6.27, 1.59, 4.78], [2.68, 9.8, 8.28], [7.67, 5.35, 9.57], [3.41, 7.39, 9.97], [8.73, 5.08, 4.54], [7.83, 4.27, 1.47], [3.21, 6.24, 6.99], [1.61, 0.56, 5.95], [9.73, 8.12, 6.62], [8.21, 8.7, 1.41], [3.94, 2.47, 0.22], [0.64, 8.7, 1.79], [8.93, 2.61, 3.1]]}}, "density": {"method": "The volume that VASP's r²SCAN+rVV10 gave after the learned potential's quench.", "known_error": "It was 4% from the measured density (root mean square) in 45 oxide glasses and dense films.", "g_per_cm3": 4.81}, "thermal_conductivity": {"method": "Calculated by the harmonic theory of Allen and Feldman, in r²SCAN+rVV10 without spin, by our plane-wave PAW DFT code. That relaxed the cell's atoms again at its volume, to 0.003 eV/Å, and found its force constants by perturbation theory, at 500 eV and Γ. They were interpolated to 4×4×4 wavevectors, with the long-ranged forces of the Born charges. A mode's diffusivity sums its couplings to the others by the heat flux, and we gave that sum's delta function a Gaussian's standard deviation of 1.5 meV, which is four spacings of the lower half of the modes. The modes have Bose–Einstein statistics, and the structure is frozen at every temperature. Anharmonicity, the long free paths of sound waves, any electrons' heat and a film's interfaces are left out.", "known_error": "It usually reads low, and it failed its check on films. For about 55 bulk oxide glasses at room temperature, it gave a median 0.8 of the measured value, and 0.65 to 1.1 for eight in ten. About a quarter of those were measured as diffusivities, which we multiplied by our own heat capacities. For 19 oxide and nitride films the median was 0.8 too, but that range was 0.5 to 1.6, and it predicted the changes between one laboratory's films no better than assuming none. In–Zn and In–Ga–Zn oxides read 0.45 to 0.75, and no oxide of Hf or Zr could be checked. Other temperatures are nearly unchecked, and the cold values can be much lower still, as Si₃N₄'s was at 100 K.", "at_300_k_w_per_m_k": 0.991, "along_x_y_and_z_at_300_k_w_per_m_k": [1.04, 0.965, 0.971], "by_temperature_w_per_m_k": {"100 K": 0.358, "150 K": 0.577, "200 K": 0.755, "250 K": 0.89, "300 K": 0.991, "400 K": 1.12, "500 K": 1.2, "600 K": 1.25}}, "dielectric_response": {"method": "Perturbation theory in r²SCAN+rVV10 by our DFT code, on a shifted 2×2×2 mesh, with the ions' part from the harmonic modes at Γ. One soft mode can dominate that part in a cell.", "known_error": "These weren't themselves checked against measurements. In 356 oxide cells both constants were a median 2% above those of a method in VASP, whose static constant erred by about 25% against measured oxides. That one was 1.6 to 1.8 times too high for five of nine films with much La or Zr, and only 0.4 to 0.6 of the four highest measured constants, those of Nb₂O₅, SrTa₂O₆, LaLuO₃ and a bismuth borate.", "electronic_dielectric_constant": 4.07, "static_dielectric_constant": 14.2, "mean_born_charges_e": {"Al": 2.68, "Hf": 4.31, "N": -2.53, "O": -2.19}}, "notes_on_the_results": {"remarks": ["1 of the 6 melts showed Bragg peaks at first, and ended amorphous only when cooled again, faster."]}, "run_times": ["r²SCAN+rVV10 relaxation, perturbation theory with a field and Allen–Feldman sums in our DFT code (98 atoms): 416 s on 16 vCPUs (AMD EPYC)."]}